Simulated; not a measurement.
{"formula": "YSc2Sn", "space_group": "P4/mmm", "property": "plasma frequency and Fermi velocity", "method": {"name": "r²SCAN", "program": "The DFT code and BoltzTraP2 26.3.1", "known_error": "In our tests on 28 metals, its plasma frequencies missed the measured ones by 13% in the median and were mostly too high, most of all in the magnets Fe and FeSn, at 1.7 and 2.6 times the measured."}, "notes": ["BoltzTraP2 interpolated the bands from 196 irreducible k-points. The sums over the Fermi surface are at 300 K, without spin–orbit coupling. The plasma frequency is Drude's, unscreened. All electrons are taken to have one mean free path λ, which isn't calculated. Correlations that make electrons heavier are left out.", "These are the figures of the magnetic order that is given, and can change much with that order.", "The remaining notes are on the crystal's structure and ground state.", "r²SCAN can give a metal moments that are too large, or that the real one lacks, and can choose the wrong order."], "values": {"plasma_frequency_eV": 3.17, "rms_fermi_velocity_1e5_m_per_s": 3.91, "resistivity_times_mean_free_path_1e-16_ohm_m2": 20.2, "lowest_plasma_frequency_eV": 2.99, "highest_plasma_frequency_eV": 3.26, "resistivity_times_mean_free_path_along_best_axis_1e-16_ohm_m2": 19.1, "resistivity_times_mean_free_path_along_worst_axis_1e-16_ohm_m2": 23.0, "spin_polarisation_of_current_percent": 20}, "structure": {"cell": {"a": 4.631, "c": 4.671}, "sites": [["Y", "1a", 0, 0, 0], ["Sc", "2e", 0, 0.5, 0.5], ["Sn", "1c", 0.5, 0.5, 0]], "relaxed_in": "r²SCAN", "starting_structure": "a calculated one from the Alexandria database"}, "ground_state": {"method": "r²SCAN", "program": "dft", "energy_above_hull_meV_per_atom": 102, "magnetic_order": "ferromagnetic"}, "notes_on_the_results": {"notes": ["The plasma frequency is 3.26 eV in the ab plane and 2.99 along c, with a root mean square of 3.17.", "The resistivity times λ is 19.1 × 10⁻¹⁶ Ω m² in the ab plane and 23.0 along c, with a harmonic mean of 20.2.", "The mean plasma frequency is 2.46 eV for the majority spin and 2.00 eV for the minority spin, which add in squares. In these sums the two spins have 0.47 and 0.16 states per eV and atom, with root-mean-square velocities of 3.51 and 4.92 × 10⁵ m/s. With one relaxation time, the current's spin polarisation is 20%, in favour of the majority spin.", "The remaining notes are on the crystal's structure and ground state.", "Another structure of this formula, one from Alexandria in space group Cmcm, lies 79 meV per atom below the crystal."]}, "run_times": {"this_property": ["r²SCAN single point with band energies, 3 runs (4 atoms, 1,960 k-points, spin-polarised): from 6 s (bands at 80 k-points) to 19 s (bands at 320 k-points) on 16 vCPUs, summing to 31 s.", "BoltzTraP2, band interpolation and Boltzmann transport, 2 runs (4 atoms, 11 bands): 6 s (80 irreducible k-points) and 7 s (196 irreducible k-points) on 4 vCPUs (AMD EPYC).", "Together these used 9.1 vCPU-minutes."]}}